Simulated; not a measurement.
{"material": "amorphous Ta₇₆Al₂₄ oxide", "family": "optical oxide films and glasses", "design": {"base": "Ta", "second": "Al", "second_percent": 24, "third": null, "third_percent": 0, "fourth": null, "fourth_percent": 0}, "nominal_atomic_percent": {"Al": 7.36, "O": 69.33, "Ta": 23.31}, "method": "One cell of this glass, which learned potentials quenched from the melt and DFT then relaxed. One cell's values scatter about the glass's. Springs kept the hot anions from pairing. So fast a quench leaves more disorder than a real glass has, and the composition may really crystallise or unmix. VASP then calculated the cells in r²SCAN+rVV10 at one k-point, without spin. A cell counts as relaxed if no force is over 0.15 eV/Å. A learned potential proposes how the ions follow a strain or a field, and directions in which it slides are pinned. That can leave one cell's modulus a fifth too high. The moduli are Voigt's averages, an upper bound. Neighbours are counted within 1.32 times the cation's usual distance to its three nearest anions, and their means are over the cations. The mean bond length averages each kind of bond's median. The formation energy is from the elements' crystals and molecules, whose runs had their own cutoff and k-meshes, with no correction. The electrons' responses are plain r²SCAN's. The spectrum is of independent electrons on a finer mesh, with the empty bands raised by HSE06's shift. Tauc's line is fitted where α is 30,000 to 200,000 per cm, and no gap is given where it ends well below the cells' lowest transitions. The index is at 633 nm, from ε∞ in a finite field, with that spectrum's dispersion.", "check_against_measurements": {"summary": "Against measurements on dense films and bulk glasses of oxides and oxynitrides, this method's mean error, and its root-mean-square error in a change, were: density 1% low and 5% (45 cases); Young's modulus 18% low and 21% (29 cases); index 1% high and 3% (34 cases); dielectric constant κ 3% low and 37% (76 cases); Tauc gap 13% low and 23% (31 cases, and 1 with no value). Over amorphous materials of all sorts, they were 1% high and 2% for 50 bond lengths, and 1% high and 13% for 53 coordination numbers. No formation energy or thermal conductivity was compared.", "properties": {"density": {"bar": "met", "least_change_taken_as_resolved": "12%"}, "Young's modulus": {"bar": "missed, with an error in a change of 21% (23% among films), against a bar of 11% and 64% for predicting no change", "least_change_taken_as_resolved": "26%"}, "refractive index": {"bar": "missed, with an error in a change of 4.1% among films, against a bar of 3.5% and 19% for predicting no change", "least_change_taken_as_resolved": "7%"}, "dielectric constant κ": {"bar": "missed, with an error in a change of 37% (45% among films), against a bar of 15% and 90% for predicting no change", "least_change_taken_as_resolved": "57%"}, "Tauc gap": {"bar": "missed, with an error in a change of 23%, against a bar of 9% and 39% for predicting no change", "least_change_taken_as_resolved": "26%"}, "mean bond length": {"bar": "missed, with an error in a change of 2.7% among films, against a bar of 2% and 22% for predicting no change", "least_change_taken_as_resolved": "4%"}, "mean coordination number": {"bar": "missed, with an error in a change of 13% (15% among films), against a bar of 10% and 69% for predicting no change", "least_change_taken_as_resolved": "17%"}}}, "atoms_in_the_cell": {"Al": 7, "O": 68, "Ta": 23}, "density_g_per_cm3": 7.0, "youngs_modulus_gpa": 114.113, "mean_coordination": 5.533, "mean_bond_length_angstrom": 1.96, "formation_energy_ev_per_atom": -3.055, "static_dielectric_constant": 17.684, "refractive_index": 2.033, "tauc_gap_ev": 4.715, "bulk_modulus_gpa": 91.96, "shear_modulus_gpa": 44.121, "electronic_dielectric_constant": 3.975, "hse06_gap_between_levels_at_gamma_ev": 4.681, "failures": [], "structure_from_the_learned_potential": {"cubic_cell_side_angstrom": 11.064, "positions_angstrom": {"Al": [[0.349, 0.901, 0.605], [1.319, 0.065, 3.255], [10.66, 9.064, 10.921], [6.57, 4.81, 10.615], [6.968, 4.826, 5.66], [4.576, 0.323, 6.756], [2.703, 2.524, 10.985]], "O": [[3.688, 1.936, 6.769], [3.278, 10.896, 7.887], [4.83, 2.452, 4.006], [8.464, 7.223, 2.911], [10.013, 5.404, 8.412], [9.404, 7.643, 6.619], [6.256, 3.286, 6.171], [7.437, 9.449, 5.432], [5.115, 5.254, 5.157], [6.592, 6.385, 6.736], [9.862, 2.875, 2.149], [9.689, 2.917, 5.45], [4.857, 0.019, 5.031], [7.418, 4.945, 3.974], [5.042, 9.163, 9.229], [10.888, 0.495, 2.295], [6.109, 7.622, 1.253], [1.231, 2.438, 0.906], [0.282, 5.046, 5.961], [6.837, 9.967, 10.973], [9.57, 10.629, 6.951], [0.982, 3.033, 7.426], [7.627, 8.38, 8.394], [2.803, 0.919, 2.758], [10.981, 4.488, 10.849], [5.654, 0.892, 1.605], [8.269, 0.748, 1.104], [7.191, 9.841, 2.755], [3.299, 7.331, 1.444], [8.497, 4.905, 6.63], [5.983, 7.512, 3.88], [0.862, 10.286, 0.357], [9.522, 2.422, 8.067], [4.068, 6.909, 8.236], [2.797, 3.285, 9.339], [0.423, 3.759, 3.69], [3.735, 3.436, 0.935], [4.741, 9.799, 3.046], [10.279, 5.726, 1.95], [2.421, 8.883, 10.115], [4.036, 4.611, 7.321], [4.705, 8.487, 6.022], [0.674, 1.003, 4.593], [7.812, 0.579, 9.349], [9.605, 9.154, 1.369], [4.805, 5.283, 10.465], [0.698, 0.605, 8.19], [10.377, 1.391, 10.392], [7.418, 5.672, 9.32], [1.653, 5.757, 8.291], [0.593, 7.852, 1.172], [6.089, 10.809, 7.399], [4.017, 9.921, 0.657], [7.342, 5.218, 1.056], [5.233, 0.611, 9.95], [9.959, 9.256, 3.984], [4.99, 5.431, 2.388], [2.778, 4.001, 4.873], [2.571, 0.978, 10.089], [2.759, 6.518, 5.517], [2.271, 5.681, 10.66], [1.919, 5.059, 2.295], [10.735, 7.532, 9.977], [8.878, 0.79, 3.911], [0.448, 6.925, 3.918], [9.836, 9.954, 9.644], [6.692, 3.021, 10.618], [1.904, 9.543, 2.858]], "Ta": [[3.544, 5.304, 1.265], [4.397, 6.594, 6.386], [2.26, 8.82, 1.157], [10.342, 2.088, 3.934], [10.166, 3.833, 7.064], [2.154, 1.784, 8.134], [4.454, 3.444, 5.647], [9.898, 0.558, 8.805], [3.391, 5.313, 9.035], [10.294, 7.523, 2.62], [6.732, 1.221, 10.919], [1.424, 5.311, 4.581], [8.151, 6.499, 7.849], [0.368, 5.882, 9.666], [8.892, 10.678, 2.405], [5.814, 9.363, 1.364], [4.571, 0.824, 3.166], [5.755, 9.139, 4.616], [6.742, 9.94, 8.906], [6.884, 6.079, 2.618], [9.242, 9.266, 5.772], [3.581, 10.262, 9.73], [0.132, 4.103, 1.677]]}}, "structure_relaxed_by_dft": {"cubic_cell_side_angstrom": 10.886, "positions_angstrom": {"Al": [[0.558, 0.729, 0.418], [0.829, 10.478, 3.277], [10.022, 8.928, 10.45], [6.538, 4.904, 10.514], [6.99, 4.777, 5.627], [4.572, 0.268, 6.689], [2.719, 2.436, 10.83]], "O": [[3.738, 1.878, 6.758], [3.161, 10.667, 7.702], [4.581, 2.336, 3.929], [8.546, 7.266, 3.071], [10.019, 5.332, 8.33], [9.473, 7.694, 6.511], [6.339, 3.172, 6.083], [7.467, 9.299, 5.268], [5.15, 5.106, 5.072], [6.58, 6.292, 6.66], [9.614, 2.836, 2.176], [9.511, 2.883, 5.441], [4.789, 10.863, 4.963], [7.506, 4.86, 3.942], [5.096, 9.087, 9.124], [10.647, 0.407, 2.065], [6.115, 7.546, 1.239], [1.23, 2.392, 0.908], [0.362, 5.063, 5.789], [6.644, 9.985, 10.808], [9.319, 10.638, 6.864], [1.057, 3.014, 7.262], [7.477, 8.222, 8.155], [2.439, 0.446, 2.863], [10.698, 4.458, 10.695], [5.325, 0.765, 1.603], [7.965, 0.934, 1.075], [6.984, 9.723, 2.702], [3.277, 7.147, 1.348], [8.534, 4.993, 6.531], [5.947, 7.326, 3.891], [0.618, 9.869, 10.87], [9.353, 2.586, 8.023], [4.079, 6.843, 8.176], [2.822, 3.168, 9.204], [0.533, 3.54, 3.654], [3.776, 3.247, 1.014], [4.535, 9.491, 3.022], [10.199, 5.611, 2.053], [2.416, 8.532, 9.706], [4.093, 4.549, 7.271], [4.761, 8.428, 6.038], [0.478, 0.75, 4.594], [7.503, 0.941, 9.2], [9.38, 8.969, 1.261], [4.761, 5.29, 10.392], [0.58, 0.624, 8.04], [10.19, 1.32, 10.282], [7.393, 5.632, 9.187], [1.615, 5.825, 8.349], [0.515, 7.274, 0.575], [6.103, 10.679, 7.33], [3.718, 9.716, 0.625], [7.478, 5.287, 1.043], [4.829, 0.778, 9.84], [10.179, 9.321, 3.891], [5.125, 5.311, 2.358], [2.772, 3.883, 4.977], [2.266, 0.873, 10.034], [2.929, 6.456, 5.355], [2.255, 5.386, 10.621], [2.014, 4.965, 2.417], [9.875, 7.402, 9.505], [8.677, 0.718, 3.817], [0.605, 6.903, 3.857], [8.979, 9.923, 9.412], [6.45, 3.152, 10.566], [1.297, 8.975, 2.434]], "Ta": [[3.633, 5.131, 1.318], [4.583, 6.51, 6.366], [2.11, 8.456, 0.791], [10.158, 2.036, 3.958], [10.181, 3.941, 6.927], [2.128, 1.712, 8.021], [4.524, 3.336, 5.595], [9.598, 0.825, 8.622], [3.353, 5.251, 8.926], [10.338, 7.456, 2.515], [6.403, 1.35, 10.759], [1.652, 5.297, 4.471], [8.338, 6.491, 7.87], [0.356, 5.974, 9.804], [8.681, 10.604, 2.217], [5.6, 9.244, 1.333], [4.23, 0.68, 3.154], [5.749, 9.007, 4.546], [6.915, 9.851, 8.804], [7.005, 6.064, 2.649], [9.27, 9.278, 5.63], [3.565, 10.027, 9.495], [0.136, 3.934, 1.721]]}}, "run_times": ["melt and quench on the learned potential PET-MAD-S 1.6 (with VASP's single points, to correct its pressure), 6 runs (98 to 104 atoms): 5,158 to 8,395 s each on 4 vCPUs (AMD EPYC, Intel Xeon).", "r²SCAN+rVV10 relaxation in VASP, 6 runs (98 to 104 atoms): 467 to 1,814 s each on 16 vCPUs (AMD EPYC, Intel Xeon).", "r²SCAN response to a field in VASP, 4 runs (98 to 104 atoms): 1,329 to 3,364 s each on 16 vCPUs (AMD EPYC, Intel Xeon).", "r²SCAN+rVV10 force constants in VASP, 4 runs (98 to 104 atoms): 496 to 517 s each on 16 vCPUs (AMD EPYC, Intel Xeon).", "r²SCAN+rVV10 elastic constants in VASP, 6 runs (98 to 104 atoms): 784 to 1,421 s each on 16 vCPUs (AMD EPYC, Intel Xeon).", "HSE06 levels in VASP, 4 runs (98 to 104 atoms): 141 to 298 s each on 16 vCPUs (AMD EPYC, Intel Xeon).", "r²SCAN optical spectrum in VASP, 4 runs (98 to 104 atoms): 467 to 508 s each on 16 vCPUs (AMD EPYC, Intel Xeon).", "r²SCAN response to a field in VASP (again, by damped steps, as the Born charges had missed their sum rule) (104 atoms): 1,782 s on 16 vCPUs (Intel Xeon)."]}